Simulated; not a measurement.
{"series": "A free film of antipolar orthorhombic (Pbca) Hf0.5Zr0.5O2 with (211) faces, 5 layers of cations thick, at its crystal's own lattice, with both faces ended alike", "what_changes": "the ending", "about": "These values are gathered from the members' own records, and the series may have further members that aren't given here. A pair of members is compared in the methods that have both. The methods disagree on it if two put it in opposite orders, each by more than any stated margin, and it's otherwise too close to tell if one is within that margin. Signs are counted likewise. A percentage is null where the mean size is within the margin. Agreement between methods doesn't show that they're right.", "quantities": [{"quantity": "the film's gap, in eV", "methods_and_checks": [{"for": ["bare"], "about": "Single points, in VASP unless another code is named, on r²SCAN+rVV10 structures that the learned potential PET-MAD searched, at 0 K with static nuclei. One-shot HSE06 is HSE06's energy and levels on r²SCAN+rVV10's orbitals, without self-consistency. The crystals' ionisation energies in HSE06, one-shot or self-consistent, against 9 from photoemission on oxides and GaN: 7% off on average (our mark is 10%), and 3 are too large in size; the changes between them are 71% off (mark 50%), and 24 of 27 go the right way. This missed our marks. A search with twice the effort, from another seed, found a lower form, by over 0.02 J/m², in 0 of 40 bare films that keep their phase. The largest gain was 0.00 J/m², or 0% of their mean surface energy. The records give the forms so found, but a film with no such start may have missed as much. One-shot gaps are wider than self-consistent ones by 10% in TiO2, 32% in CeO2, and within 5% of them in our other compounds that had both."}, {"for": ["4 × (H2O taken up) on each face", "8 × (H2O taken up) on each face", "3 × (HF taken up) on each face", "4 × (O replaced by NH) on each face"], "about": "Single points, in VASP unless another code is named, on r²SCAN+rVV10 structures that the learned potential PET-MAD searched, at 0 K with static nuclei. One-shot HSE06 is HSE06's energy and levels on r²SCAN+rVV10's orbitals, without self-consistency. The crystals' ionisation energies in HSE06, one-shot or self-consistent, against 9 from photoemission on oxides and GaN: 7% off on average (our mark is 10%), and 3 are too large in size; the changes between them are 71% off (mark 50%), and 24 of 27 go the right way. This missed our marks. A search with twice the effort, from another seed, found a lower form, by over 0.02 J/m², in 3 of 34 films with an ending or moved ions that keep their phase. The largest gain was 0.09 J/m², or 8% of their mean surface energy. The records give the forms so found, but a film with no such start may have missed as much. With hydrogen on the faces, the levels depend on which of several nearly tied arrangements is lowest. In 33 of our first 94 watered films with several forms, those within 0.1 eV of each other differed by over 0.5 eV in the vacuum's step, and by up to 1.9 eV, or 30% of an ionisation energy. One-shot gaps are wider than self-consistent ones by 10% in TiO2, 32% in CeO2, and within 5% of them in our other compounds that had both."}, {"for": ["4 × (O replaced by 2 F) on each face"], "about": "Single points, in VASP unless another code is named, on r²SCAN+rVV10 structures that the learned potential PET-MAD searched, at 0 K with static nuclei. One-shot HSE06 is HSE06's energy and levels on r²SCAN+rVV10's orbitals, without self-consistency. The crystals' ionisation energies in HSE06, one-shot or self-consistent, against 9 from photoemission on oxides and GaN: 7% off on average (our mark is 10%), and 3 are too large in size; the changes between them are 71% off (mark 50%), and 24 of 27 go the right way. This missed our marks. A search with twice the effort, from another seed, found a lower form, by over 0.02 J/m², in 3 of 34 films with an ending or moved ions that keep their phase. The largest gain was 0.09 J/m², or 8% of their mean surface energy. The records give the forms so found, but a film with no such start may have missed as much. One-shot gaps are wider than self-consistent ones by 10% in TiO2, 32% in CeO2, and within 5% of them in our other compounds that had both."}], "members": [{"member": "bare", "r²SCAN+rVV10": 4.08, "one-shot HSE06": 5.29}, {"member": "4 × (H2O taken up) on each face", "r²SCAN+rVV10": 4.39, "one-shot HSE06": 5.63}, {"member": "8 × (H2O taken up) on each face", "note": "Some of its molecules are on no cation, and its levels depend on how those are turned, so they aren't compared."}, {"member": "3 × (HF taken up) on each face", "r²SCAN+rVV10": 4.46, "one-shot HSE06": 5.71}, {"member": "4 × (O replaced by 2 F) on each face", "r²SCAN+rVV10": 4.48, "one-shot HSE06": 5.71}, {"member": "4 × (O replaced by NH) on each face", "r²SCAN+rVV10": 4.04, "one-shot HSE06": 5.14}], "agreement": {"margin": 0.05, "one-shot HSE06 against r²SCAN+rVV10": {"on_each_member's_sign": {"agree": 5, "disagree": 0}, "on_each_pair's_order": {"agree": 8, "disagree": 0, "too_close_to_tell": 2}, "mean_difference": 1.21, "mean_absolute_difference_as_percent_of_the_mean_size": 28.1, "mean_absolute_difference_in_changes_between_members_as_percent_of_their_mean_size": 26.2}}}, {"quantity": "the crystal's ionisation energy through the film's faces, as their mean, in eV", "methods_and_checks": [{"for": ["bare"], "about": "Single points, in VASP unless another code is named, on r²SCAN+rVV10 structures that the learned potential PET-MAD searched, at 0 K with static nuclei. One-shot HSE06 is HSE06's energy and levels on r²SCAN+rVV10's orbitals, without self-consistency. The crystals' ionisation energies in HSE06, one-shot or self-consistent, against 9 from photoemission on oxides and GaN: 7% off on average (our mark is 10%), and 3 are too large in size; the changes between them are 71% off (mark 50%), and 24 of 27 go the right way. This missed our marks. A search with twice the effort, from another seed, found a lower form, by over 0.02 J/m², in 0 of 40 bare films that keep their phase. The largest gain was 0.00 J/m², or 0% of their mean surface energy. The records give the forms so found, but a film with no such start may have missed as much. One-shot gaps are wider than self-consistent ones by 10% in TiO2, 32% in CeO2, and within 5% of them in our other compounds that had both."}, {"for": ["4 × (H2O taken up) on each face", "8 × (H2O taken up) on each face", "3 × (HF taken up) on each face", "4 × (O replaced by NH) on each face"], "about": "Single points, in VASP unless another code is named, on r²SCAN+rVV10 structures that the learned potential PET-MAD searched, at 0 K with static nuclei. One-shot HSE06 is HSE06's energy and levels on r²SCAN+rVV10's orbitals, without self-consistency. The crystals' ionisation energies in HSE06, one-shot or self-consistent, against 9 from photoemission on oxides and GaN: 7% off on average (our mark is 10%), and 3 are too large in size; the changes between them are 71% off (mark 50%), and 24 of 27 go the right way. This missed our marks. A search with twice the effort, from another seed, found a lower form, by over 0.02 J/m², in 3 of 34 films with an ending or moved ions that keep their phase. The largest gain was 0.09 J/m², or 8% of their mean surface energy. The records give the forms so found, but a film with no such start may have missed as much. With hydrogen on the faces, the levels depend on which of several nearly tied arrangements is lowest. In 33 of our first 94 watered films with several forms, those within 0.1 eV of each other differed by over 0.5 eV in the vacuum's step, and by up to 1.9 eV, or 30% of an ionisation energy. One-shot gaps are wider than self-consistent ones by 10% in TiO2, 32% in CeO2, and within 5% of them in our other compounds that had both."}, {"for": ["4 × (O replaced by 2 F) on each face"], "about": "Single points, in VASP unless another code is named, on r²SCAN+rVV10 structures that the learned potential PET-MAD searched, at 0 K with static nuclei. One-shot HSE06 is HSE06's energy and levels on r²SCAN+rVV10's orbitals, without self-consistency. The crystals' ionisation energies in HSE06, one-shot or self-consistent, against 9 from photoemission on oxides and GaN: 7% off on average (our mark is 10%), and 3 are too large in size; the changes between them are 71% off (mark 50%), and 24 of 27 go the right way. This missed our marks. A search with twice the effort, from another seed, found a lower form, by over 0.02 J/m², in 3 of 34 films with an ending or moved ions that keep their phase. The largest gain was 0.09 J/m², or 8% of their mean surface energy. The records give the forms so found, but a film with no such start may have missed as much. One-shot gaps are wider than self-consistent ones by 10% in TiO2, 32% in CeO2, and within 5% of them in our other compounds that had both."}], "members": [{"member": "bare", "r²SCAN+rVV10": 7.49, "one-shot HSE06": 8.25}, {"member": "4 × (H2O taken up) on each face", "r²SCAN+rVV10": 6.58, "one-shot HSE06": 7.33}, {"member": "8 × (H2O taken up) on each face", "note": "Some of its molecules are on no cation, and its levels depend on how those are turned, so they aren't compared."}, {"member": "3 × (HF taken up) on each face", "r²SCAN+rVV10": 7.58, "one-shot HSE06": 8.33}, {"member": "4 × (O replaced by 2 F) on each face", "r²SCAN+rVV10": 8.31, "one-shot HSE06": 9.06}, {"member": "4 × (O replaced by NH) on each face", "r²SCAN+rVV10": 6.43, "one-shot HSE06": 7.18}], "agreement": {"margin": 0.05, "one-shot HSE06 against r²SCAN+rVV10": {"on_each_member's_sign": {"agree": 5, "disagree": 0}, "on_each_pair's_order": {"agree": 10, "disagree": 0}, "mean_difference": 0.752, "mean_absolute_difference_as_percent_of_the_mean_size": 10.3, "mean_absolute_difference_in_changes_between_members_as_percent_of_their_mean_size": 0.4}}}, {"quantity": "the mean surface stress, in N/m", "methods_and_checks": [{"for": ["bare"], "about": "Single points, in VASP unless another code is named, on r²SCAN+rVV10 structures that the learned potential PET-MAD searched, at 0 K with static nuclei. One-shot HSE06 is HSE06's energy and levels on r²SCAN+rVV10's orbitals, without self-consistency. It hasn't been checked against measurements. A search with twice the effort, from another seed, found a lower form, by over 0.02 J/m², in 0 of 40 bare films that keep their phase. The largest gain was 0.00 J/m², or 0% of their mean surface energy. The records give the forms so found, but a film with no such start may have missed as much."}, {"for": ["4 × (H2O taken up) on each face", "8 × (H2O taken up) on each face", "3 × (HF taken up) on each face", "4 × (O replaced by 2 F) on each face", "4 × (O replaced by NH) on each face"], "about": "Single points, in VASP unless another code is named, on r²SCAN+rVV10 structures that the learned potential PET-MAD searched, at 0 K with static nuclei. One-shot HSE06 is HSE06's energy and levels on r²SCAN+rVV10's orbitals, without self-consistency. It hasn't been checked against measurements. A search with twice the effort, from another seed, found a lower form, by over 0.02 J/m², in 3 of 34 films with an ending or moved ions that keep their phase. The largest gain was 0.09 J/m², or 8% of their mean surface energy. The records give the forms so found, but a film with no such start may have missed as much."}], "members": [{"member": "bare", "r²SCAN+rVV10": 3.81}, {"member": "4 × (H2O taken up) on each face", "r²SCAN+rVV10": 2.49}, {"member": "8 × (H2O taken up) on each face", "note": "Some of its molecules are on no cation, and its levels depend on how those are turned, so they aren't compared.", "r²SCAN+rVV10": 0.38}, {"member": "3 × (HF taken up) on each face", "r²SCAN+rVV10": 2.56}, {"member": "4 × (O replaced by 2 F) on each face", "r²SCAN+rVV10": 2.13}, {"member": "4 × (O replaced by NH) on each face", "r²SCAN+rVV10": 3.08}]}, {"quantity": "the mean surface energy of its two faces, against free H2O at 0 K, in J/m²", "methods_and_checks": ["Single points, in VASP unless another code is named, on r²SCAN+rVV10 structures that the learned potential PET-MAD searched, at 0 K with static nuclei. One-shot HSE06 is HSE06's energy and levels on r²SCAN+rVV10's orbitals, without self-consistency. r²SCAN+rVV10's adsorption energies of water, with no vibrations, against 10 heats measured on oxides' powders: 39% off on average (our mark is 25%), and 10 are too large in size; the changes between them are 59% off (mark 50%), and 26 of 33 go the right way. This missed our marks. r²SCAN+rVV10's adsorption energies of water and ammonia, with no vibrations, against 6 from thermal desorption off single faces of TiO2 and MgO: 24% off on average (our mark is 25%), and 5 are too large in size; the changes between them are 40% off (mark 50%), and 6 of 6 go the right way. This met our marks. r²SCAN+rVV10's surface energies with water, against 7 measured on powders: 62% off on average (our mark is 25%), and 0 are too large in size; the changes between them are 92% off (mark 50%), and 13 of 17 go the right way. This missed our marks. A search with twice the effort, from another seed, found a lower form, by over 0.02 J/m², in 3 of 34 films with an ending or moved ions that keep their phase. The largest gain was 0.09 J/m², or 8% of their mean surface energy. The records give the forms so found, but a film with no such start may have missed as much."], "members": [{"member": "4 × (H2O taken up) on each face", "r²SCAN+rVV10": 0.472, "r²SCAN": 0.335, "PBEsol": 0.282, "LDA": 0.225, "one-shot HSE06": 0.359}, {"member": "8 × (H2O taken up) on each face", "note": "Some of its molecules are on no cation, and its levels depend on how those are turned, so they aren't compared.", "r²SCAN+rVV10": -0.263, "r²SCAN": -0.297, "PBEsol": -0.372, "LDA": -0.709}], "agreement": {"margin": 0.02, "all methods": {"on_each_member's_sign": {"agree": 2, "disagree": 0}, "on_each_pair's_order": {"agree": 1, "disagree": 0}}, "r²SCAN against r²SCAN+rVV10": {"on_each_member's_sign": {"agree": 2, "disagree": 0}, "on_each_pair's_order": {"agree": 1, "disagree": 0}, "mean_difference": -0.0855, "mean_absolute_difference_as_percent_of_the_mean_size": 23.3, "mean_absolute_difference_in_changes_between_members_as_percent_of_their_mean_size": 14.0}, "PBEsol against r²SCAN+rVV10": {"on_each_member's_sign": {"agree": 2, "disagree": 0}, "on_each_pair's_order": {"agree": 1, "disagree": 0}, "mean_difference": -0.149, "mean_absolute_difference_as_percent_of_the_mean_size": 40.7, "mean_absolute_difference_in_changes_between_members_as_percent_of_their_mean_size": 11.0}, "LDA against r²SCAN+rVV10": {"on_each_member's_sign": {"agree": 2, "disagree": 0}, "on_each_pair's_order": {"agree": 1, "disagree": 0}, "mean_difference": -0.346, "mean_absolute_difference_as_percent_of_the_mean_size": 94.3, "mean_absolute_difference_in_changes_between_members_as_percent_of_their_mean_size": 27.1}}}, {"quantity": "the film's energy over the compound's usual crystal, against free H2O at 0 K, in meV per cation", "methods_and_checks": ["Single points, in VASP unless another code is named, on r²SCAN+rVV10 structures that the learned potential PET-MAD searched, at 0 K with static nuclei. One-shot HSE06 is HSE06's energy and levels on r²SCAN+rVV10's orbitals, without self-consistency. r²SCAN+rVV10's adsorption energies of water, with no vibrations, against 10 heats measured on oxides' powders: 39% off on average (our mark is 25%), and 10 are too large in size; the changes between them are 59% off (mark 50%), and 26 of 33 go the right way. This missed our marks. r²SCAN+rVV10's adsorption energies of water and ammonia, with no vibrations, against 6 from thermal desorption off single faces of TiO2 and MgO: 24% off on average (our mark is 25%), and 5 are too large in size; the changes between them are 40% off (mark 50%), and 6 of 6 go the right way. This met our marks. r²SCAN+rVV10's surface energies with water, against 7 measured on powders: 62% off on average (our mark is 25%), and 0 are too large in size; the changes between them are 92% off (mark 50%), and 13 of 17 go the right way. This missed our marks. A search with twice the effort, from another seed, found a lower form, by over 0.02 J/m², in 3 of 34 films with an ending or moved ions that keep their phase. The largest gain was 0.09 J/m², or 8% of their mean surface energy. The records give the forms so found, but a film with no such start may have missed as much."], "members": [{"member": "4 × (H2O taken up) on each face", "r²SCAN+rVV10": 154.5, "r²SCAN": 135.4, "PBEsol": 120.3, "LDA": 90.3, "one-shot HSE06": 155.9}, {"member": "8 × (H2O taken up) on each face", "note": "Some of its molecules are on no cation, and its levels depend on how those are turned, so they aren't compared.", "r²SCAN+rVV10": -52.6, "r²SCAN": -42.6, "PBEsol": -64.0, "LDA": -172.9}], "agreement": {"margin": 3.0, "all methods": {"on_each_member's_sign": {"agree": 2, "disagree": 0}, "on_each_pair's_order": {"agree": 1, "disagree": 0}}, "r²SCAN against r²SCAN+rVV10": {"on_each_member's_sign": {"agree": 2, "disagree": 0}, "on_each_pair's_order": {"agree": 1, "disagree": 0}, "mean_difference": -4.55, "mean_absolute_difference_as_percent_of_the_mean_size": 14.1, "mean_absolute_difference_in_changes_between_members_as_percent_of_their_mean_size": 14.1}, "PBEsol against r²SCAN+rVV10": {"on_each_member's_sign": {"agree": 2, "disagree": 0}, "on_each_pair's_order": {"agree": 1, "disagree": 0}, "mean_difference": -22.8, "mean_absolute_difference_as_percent_of_the_mean_size": 22.0, "mean_absolute_difference_in_changes_between_members_as_percent_of_their_mean_size": 11.0}, "LDA against r²SCAN+rVV10": {"on_each_member's_sign": {"agree": 2, "disagree": 0}, "on_each_pair's_order": {"agree": 1, "disagree": 0}, "mean_difference": -92.2, "mean_absolute_difference_as_percent_of_the_mean_size": 89.1, "mean_absolute_difference_in_changes_between_members_as_percent_of_their_mean_size": 27.1}}}, {"quantity": "the energy of the change from the bare film, against free H2O at 0 K, in eV for each (H2O taken up)", "methods_and_checks": ["Single points, in VASP unless another code is named, on r²SCAN+rVV10 structures that the learned potential PET-MAD searched, at 0 K with static nuclei. One-shot HSE06 is HSE06's energy and levels on r²SCAN+rVV10's orbitals, without self-consistency. r²SCAN+rVV10's adsorption energies of water, with no vibrations, against 10 heats measured on oxides' powders: 39% off on average (our mark is 25%), and 10 are too large in size; the changes between them are 59% off (mark 50%), and 26 of 33 go the right way. This missed our marks. r²SCAN+rVV10's adsorption energies of water and ammonia, with no vibrations, against 6 from thermal desorption off single faces of TiO2 and MgO: 24% off on average (our mark is 25%), and 5 are too large in size; the changes between them are 40% off (mark 50%), and 6 of 6 go the right way. This met our marks. r²SCAN+rVV10's surface energies with water, against 7 measured on powders: 62% off on average (our mark is 25%), and 0 are too large in size; the changes between them are 92% off (mark 50%), and 13 of 17 go the right way. This missed our marks. A search with twice the effort, from another seed, found a lower form, by over 0.02 J/m², in 3 of 34 films with an ending or moved ions that keep their phase. The largest gain was 0.09 J/m², or 8% of their mean surface energy. The records give the forms so found, but a film with no such start may have missed as much."], "members": [{"member": "4 × (H2O taken up) on each face", "r²SCAN+rVV10": -1.529, "r²SCAN": -1.367, "PBEsol": -1.353, "LDA": -1.78, "one-shot HSE06": -1.173}, {"member": "8 × (H2O taken up) on each face", "note": "Some of its molecules are on no cation, and its levels depend on how those are turned, so they aren't compared.", "r²SCAN+rVV10": -1.282, "r²SCAN": -1.129, "PBEsol": -1.137, "LDA": -1.548}], "agreement": {"margin": 0.03, "all methods": {"on_each_member's_sign": {"agree": 2, "disagree": 0}, "on_each_pair's_order": {"agree": 1, "disagree": 0}}, "r²SCAN against r²SCAN+rVV10": {"on_each_member's_sign": {"agree": 2, "disagree": 0}, "on_each_pair's_order": {"agree": 1, "disagree": 0}, "mean_difference": 0.157, "mean_absolute_difference_as_percent_of_the_mean_size": 11.2, "mean_absolute_difference_in_changes_between_members_as_percent_of_their_mean_size": 3.6}, "PBEsol against r²SCAN+rVV10": {"on_each_member's_sign": {"agree": 2, "disagree": 0}, "on_each_pair's_order": {"agree": 1, "disagree": 0}, "mean_difference": 0.16, "mean_absolute_difference_as_percent_of_the_mean_size": 11.4, "mean_absolute_difference_in_changes_between_members_as_percent_of_their_mean_size": 12.6}, "LDA against r²SCAN+rVV10": {"on_each_member's_sign": {"agree": 2, "disagree": 0}, "on_each_pair's_order": {"agree": 1, "disagree": 0}, "mean_difference": -0.259, "mean_absolute_difference_as_percent_of_the_mean_size": 18.4, "mean_absolute_difference_in_changes_between_members_as_percent_of_their_mean_size": 6.1}}}]}